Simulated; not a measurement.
{"formula": "PdS6Br2", "space_group": "P-1", "property": "spin–orbit splittings at the band edges", "method": {"name": "r²SCAN with spin–orbit coupling", "program": "dft", "known_error": "In our tests on 11 semiconductors with no atom heavier than tellurium, r²SCAN's split-off energies were typically 5% under the measured ones (in Carrier and Wei, arXiv:cond-mat/0403409), while its gaps are usually too narrow, and its spin splittings have had only one test against measurement (Sakano et al., arXiv:1205.3005)."}, "notes": ["The bands, and so the gap, were made self-consistent with spin–orbit coupling, with no atom moved.", "The crystal has an inversion, which with time reversal keeps every level twofold, so no band's spins are split.", "Coordinates of k are in the reciprocal axes of the conventional cell.", "The remaining notes are on the crystal's structure and ground state.", "In our tests on compounds of Rh, Ir, Pd, Pt or Au with oxygen or a halogen, the gap in r²SCAN+rVV10 was typically 30 to 50% narrower than HSE06's, which may itself be too wide."], "values": {"r²SCAN_gap_without_the_coupling_eV": 1.2, "r²SCAN_gap_with_the_coupling_eV": 1.2, "valence_top_at": "zone-boundary point k = (0.5, 0.5, 0.5)", "conduction_bottom_at": "zone-boundary point k = (0.5, 0.5, 0.5)", "valence_spin_splitting_meV": 0, "valence_spin_splitting_coefficient_α_eV_Å": 0, "conduction_spin_splitting_meV": 0, "conduction_spin_splitting_coefficient_α_eV_Å": 0}, "structure": {"cell": {"a": 4.262, "b": 7.251, "c": 7.703, "alpha": 64.25, "beta": 85.54, "gamma": 82.88}, "sites": [["Pd", "1a", 0, 0, 0], ["S", "2i", 0.0601, 0.513, 0.7399], ["S", "2i", 0.1373, 0.2373, 0.4902], ["S", "2i", 0.1429, 0.7264, 0.2859], ["Br", "2i", 0.4073, 0.832, 0.8572]], "relaxed_in": "r²SCAN+rVV10", "starting_structure": "a calculated one, made by putting other elements into a structure from the Materials Project or the Crystallography Open Database and relaxing it with the learned potential PET-OMat"}, "ground_state": {"method": "r²SCAN+rVV10", "program": "dft", "energy_above_hull_meV_per_atom": 10, "magnetic_order": "none"}, "notes_on_the_results": {"notes": ["Without the coupling, neither edge is a threefold level that lies clear of the other bands, so no split-off energy is given."]}, "run_times": {"this_property": ["r²SCAN single point (9 atoms, 48 k-points): 8 s on 4 vCPUs (Intel Xeon).", "r²SCAN single point (9 atoms, 180 k-points): 10 s on 16 vCPUs (Intel Xeon).", "r²SCAN single point with band energies (9 atoms, 48 k-points, bands at 186 k-points): 7 s on 16 vCPUs (Intel Xeon).", "r²SCAN single point with band energies, 3 runs (9 atoms, 48 k-points): from 8 s (bands at 15 k-points) to 12 s (bands at 39 k-points) on 4 vCPUs (Intel Xeon), summing to 29 s.", "r²SCAN+SOC single point with band energies (9 atoms, 48 k-points, with a search for the band edges over many further k-points): 10 s on 16 vCPUs (Intel Xeon).", "Together these used 9.7 vCPU-minutes."]}}